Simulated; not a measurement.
{"title": "A matched pair for the selective deposition of Ni: Ni(dmap)₂, with no inhibitor, on Ru(0001) and on SiO₂", "precursor": "Ni(dmap)₂ [bis(1-dimethylamino-2-propoxo)nickel]", "co-reactant": "H₂ [hydrogen]", "series": ["Selective deposition: Ni(dmap)₂ [bis(1-dimethylamino-2-propoxo)nickel], with no inhibitor, on two surfaces. The first is each member in turn, and the second is amorphous SiO₂ with 4.1 OH per nm²", "Selective deposition: each precursor, with no inhibitor, on two surfaces. The first is bare Ru(0001), and the second is amorphous SiO₂ with 4.1 OH per nm²"], "method": "Plane-wave PAW DFT, on periodic slabs. Learned potentials quenched any glass and proposed the poses and paths, and r²SCAN+rVV10 refined the lowest, so it gives the structures, bond lengths and charges. The other functionals' energies are single points on those structures, with hybrids only where the slab has a gap. A lower pose or path may exist, and only a few sorts of first reaction were searched.", "known_errors": "Such calculations failed our test of whether they predict a measured selectivity. A kinetic rule, which we fixed beforehand, turned their energies into a call of growth on one surface, on the other, or with no selectivity. It was right for 22 of 50 published cases (44%), where always saying “no selectivity” is right for 25. Of the 25 selective cases it got 6 and had 3 backwards, and it called 9 of the other 25 selective. Where all the functionals agreed it was right for 19 of 38. On 24 further cases it got 11, as does that same guess. This tests the slabs, the energies and that rule together, and says nothing of any one energy's accuracy. The simpler comparisons of rates that are given here weren't tested themselves, and neither they nor the methods' agreement should be read as a forecast of whether or where a film grows. Each surface is one small, ideal patch, which is taken to stay as it is. A rate is that of the most reactive site that was found, however scarce, so a face with few such sites can seem as reactive as one with many. Steps, grain boundaries, dirt, later reactions, the precursor's decomposition in the gas and the growth of nuclei are left out, so a ratio of first steps' rates isn't a film's selectivity. This method's transition states missed our check against measurements: r²SCAN+rVV10 put 18 of 19, mostly of small molecules on silicon and metals, lower against the gas than experiments do, and was off by 0.38 eV on average (76% of their mean size, or 3.7 decades in a rate at 250 °C), and rev-vdW-DF2 by 0.30 eV (59%). A second check judged r²SCAN+rVV10's mean errors by pass marks that we fixed beforehand. Its measurements are mostly of small molecules, and its desorptions mostly of weakly bound ones, near 200 K. The 55 free-energy barriers to desorption from metals were 22% off, mostly too high, which passes, but is no better than guessing one value for all (rev-vdW-DF2 was 30% off, mostly too low, and misses). Without Au and Ag r²SCAN+rVV10's error is 32%, which would miss. The 31 on bare oxides and graphite were 18% off, which passes (rev-vdW-DF2 was 29% off, and misses). The 20 prefactors of desorption were 1.5 decades off, mostly too high, which only just passes, but is no better than guessing one value for all. The 16 free-energy barriers to a first reaction on metals were 26% off, mostly too low, which misses (rev-vdW-DF2 was 26% off, mostly too low, and misses). The 14 free-energy barriers to a layer's decomposition on metals were 51% off, mostly too high, which misses, and is no better than guessing one value for all (rev-vdW-DF2 was 50% off, and misses). The worst was four times too high, in a perfect layer that left its fragments no free site, and 3 more layers gave no value. The 10 chances that a precursor reacts at a collision were 4.2 decades off, too high in 8, which misses, and is no better than guessing one value for all (rev-vdW-DF2 was 4.0 decades off, too high in 8, and misses). About half of those references are our estimates from the dose that saturates a face, whereas the calculation is for its best site. The 12 chances that H₂ or CH₄ reacts at a collision with a metal were 1.6 decades off, too high in 12, which passes (rev-vdW-DF2 was 1.0 decades off, too high in 10, and passes). The 43 full layers' densities were 27% off, which misses. On metals the outcome was right for 42 of 43 molecules that react on heating, and 18 of 27 that leave whole, which misses. Another 5 of its slowest cases hadn't ended. No rate was checked for a precursor of Mo, Ru or Hf, on a native oxide, or for any precursor on a layer. The SiO₂ slab isn't in its lowest form. The values here count from the slab as it was prepared, unless they say otherwise.", "definitions": "Energies are electronic ones, in eV, with no zero-point term. A binding energy, a top and a reaction energy count from the surface and the molecule apart, and are negative where they lie lower. A reaction's top is its highest saddle, or what stands in for one, and its products may lie higher still. Its barrier is that top above the whole molecule's bound state, as it's given. No barrier was searched between that state and the gas or a path's start, so the desorption barrier is taken as the binding's size. A reaction's values are those of the site where its path was followed, and its product may lie lower at another. A table of the fastest reaction's rates takes each method's own fastest at each temperature. A star marks what is bound to the surface, and ·H a molecule or ligand that has taken up a hydrogen.", "rates": {"about": "Rates are by transition-state theory, from each named method's energies on r²SCAN+rVV10's structures, with a value for each temperature. The spread is the range of the methods' logarithms. rev-vdW-DF2 and optB88-vdW are close kin, so their agreement shows little. Gases are ideal, with their translation, rigid rotation, symmetry number and spin. Calculated vibrations are r²SCAN+rVV10's harmonic ones, of the whole molecule and of the surface's light atoms that it engages. A small imaginary one counts as real, and any under 50 cm⁻¹ is raised to that. Estimated vibrations come from a rule of ours, which turns a gas's rigid motions into soft vibrations and is fitted to calculated ones, so their prefactors are only typical ones. On 919 calculated states, most of them outside that fit, it misses the free energy's thermal part by 12% on average (about 13-fold in a rate at 280 °C), and by far more with bulky ligands, so it's shifted to match a like calculated state where there is one. Every site is taken to cover 0.2 nm², to match the calculated one, to ignore its neighbours and to trap each molecule that strikes it while it's empty. Desorption follows from that by detailed balance. “At once” marks a constant over kT/h, about 10¹³ s⁻¹, where this theory fails and no spread is given. A reaction's rate is how fast an unreacted site is converted for good, if that were its only reaction. A product can fall back until its by-product leaves, or until a further step uses it up, which is assumed to take a second. Only the time that a site spends unreacted is counted, so a rate can exceed that step's. An H atom that splits off an arriving molecule on a metal is assumed not to return. The rate includes the wait for a molecule, so it can't exceed the collisions, and methods that all reach that limit may still differ on the barrier. Tunnelling, other conformers and a weakly bound molecule's free gliding are left out, so the spread isn't the whole error. These are single steps on an ideal face, and not rates of growth.", "celsius": [150, 250, 350], "pressures_Pa": {"precursor": 10, "co-reactant": 100}}, "surfaces": {"Ru(0001)": {"is": "bare Ru(0001)", "work_function_eV": {"r²SCAN+rVV10": 5.14}}, "SiO₂": {"is": "amorphous SiO₂ with 4.1 OH per nm²", "note": "This is one patch of 1.5 nm² of one glass, whose sites differ from each other and from other patches'. It has strained small rings, and hollows about 5 Å deep.", "slab's_band_edges_from_the_vacuum_eV": {"r²SCAN+rVV10": {"highest_filled": -8.15, "lowest_empty": -1.93}, "HSE06-D3(BJ)": {"highest_filled": -9.09, "lowest_empty": -1.75}}}}, "precursor_on_the_clean_surfaces": {"Ru(0001)": {"cell": "1.57 nm², 100 atoms before the gas, 3×3 k-points and 540 eV", "doubts": ["Some of these results are doubtful; see the notes after them."], "whole_molecule": {"held_by": "3 bonds between its Ni and the face's Ru, 2 bonds between its O and the face's Ru and 1 bond between its N and the face's Ru", "shortest_distances_Å": {"its Ni to the face's Ru": 2.52, "its O to the face's Ru": 2.15, "its N to the face's Ru": 2.33}, "its_most_stretched_bond": "Ni–N, by 115%", "bader_charge_of_the_bound_molecule_e": -0.36, "binding_energy_eV": {"r²SCAN+rVV10": -3.47, "rev-vdW-DF2": -2.78, "optB88-vdW": -2.86, "spread": "0.69 eV (20%)"}, "vibrations": "calculated", "desorption": {"log10_rate_constant_per_second": {"r²SCAN+rVV10": [-22.9, -15.0, -9.7], "rev-vdW-DF2": [-14.7, -8.3, -4.0], "optB88-vdW": [-15.6, -9.1, -4.7], "spread": [8.2, 6.7, 5.7]}}}, "fastest_reaction_by_r²SCAN+rVV10_at_250_C": {"equation": "Ni(dmap)₂ → C₁₀H₂₃N₂NiO₂* + H*, by C–H scission", "doubts": ["Some of these results are doubtful; see the notes after them."], "sort": "scission of one of its C–H bonds", "lengths_at_its_top_Å": {"C–H, parting": 1.46}, "bader_charge_of_the_gas's_atoms_at_its_end_e": -0.86, "barrier_eV": {"r²SCAN+rVV10": 0.5, "rev-vdW-DF2": 0.46, "optB88-vdW": 0.57, "spread": "0.11 eV (22%)"}, "top_eV": {"r²SCAN+rVV10": -2.98, "rev-vdW-DF2": -2.32, "optB88-vdW": -2.29, "spread": "0.69 eV (23%)"}, "reaction_energy_eV": {"r²SCAN+rVV10": -4.14, "rev-vdW-DF2": -3.6, "optB88-vdW": -3.6, "spread": "0.54 eV (13%)"}, "vibrations": "calculated and estimated", "notes_on_the_results": {"doubts": ["Its reaction energy is that of a lower form of the product, to which no way was calculated."]}}, "log10_rate_of_the_fastest_reaction_per_site_per_second": {"r²SCAN+rVV10": [4.2, 4.2, 4.1], "rev-vdW-DF2": [4.2, 4.2, 4.1], "optB88-vdW": [4.2, 4.2, 4.1], "spread": [0.0, 0.0, 0.0]}, "other_reactions": [{"equation": "Ni(dmap)₂ → Ni(dmap)* + dmap*", "doubts": ["Some of these results are doubtful; see the notes after them."], "r²SCAN+rVV10": {"top_eV": -3.19, "reaction_energy_eV": -3.99}, "notes_on_the_results": {"doubts": ["Its saddle is very loose, or another motion's.", "Its reaction energy is that of a lower form of the product, to which no way was calculated."]}}], "notes_on_the_results": {"doubts": ["The bound molecule has a bond far longer than in the gas (Ni–N, by 115%), so it's only loosely called whole. Its binding, and the barriers that count from it, are those of a molecule that has already opened or partly come apart."]}}, "SiO₂": {"cell": "1.45 nm², 101 atoms before the gas, 1×1 k-points and 540 eV", "whole_molecule": {"held_by": "2 hydrogen bonds between its O and the face's H", "shortest_distances_Å": {"its O to the face's H": 1.37}, "bader_charge_of_the_bound_molecule_e": 0.19, "binding_energy_eV": {"r²SCAN+rVV10": -1.97, "rev-vdW-DF2": -1.84, "optB88-vdW": -2.22, "HSE06-D3(BJ)": -2.06, "ωB97M-V": -1.96, "spread": "0.38 eV (19%)"}, "vibrations": "calculated", "desorption": {"log10_rate_constant_per_second": {"r²SCAN+rVV10": [-3.7, 0.7, 3.6], "rev-vdW-DF2": [-2.1, 1.9, 4.7], "optB88-vdW": [-6.6, -1.7, 1.6], "HSE06-D3(BJ)": [-4.7, -0.1, 2.9], "ωB97M-V": [-3.6, 0.8, 3.7], "spread": [4.5, 3.6, 3.1]}}}, "fastest_reaction_by_r²SCAN+rVV10_at_250_C": {"equation": "O–H* + Ni(dmap)₂ → O–Ni(dmap)* + Hdmap", "doubts": ["Some of these results are doubtful; see the notes after them."], "sort": "exchange of its dmap with the face's O–H", "lengths_at_its_top_Å": {"O–H, parting": 1.06, "H–O, forming": 1.4, "Ni–O, forming": 2.52}, "barrier_eV": {"r²SCAN+rVV10": 0.46, "rev-vdW-DF2": 0.53, "optB88-vdW": 0.52, "HSE06-D3(BJ)": 0.25, "ωB97M-V": 0.33, "spread": "0.28 eV (61%)"}, "top_eV": {"r²SCAN+rVV10": -1.51, "rev-vdW-DF2": -1.31, "optB88-vdW": -1.69, "HSE06-D3(BJ)": -1.81, "ωB97M-V": -1.63, "spread": "0.50 eV (33%)"}, "reaction_energy_with_the_by_product_in_the_gas_eV": {"r²SCAN+rVV10": -0.28, "rev-vdW-DF2": 0.06, "optB88-vdW": -0.13, "HSE06-D3(BJ)": -0.78, "ωB97M-V": -0.48, "spread": "0.84 eV (300%)"}, "desorption_barrier_of_the_by_product_eV": {"r²SCAN+rVV10": 1.54, "rev-vdW-DF2": 1.09, "optB88-vdW": 1.31, "HSE06-D3(BJ)": 1.32, "ωB97M-V": 1.59, "spread": "0.50 eV (32%)"}, "vibrations": "calculated and estimated", "notes_on_the_results": {"doubts": ["The total spin changes on its way, and that crossing wasn't calculated.", "Its top has no imaginary vibration among the atoms that were moved, so it's very flat, or needs more of the face to move."]}}, "log10_rate_of_the_fastest_reaction_per_site_per_second": {"r²SCAN+rVV10": [1.1, 4.0, 4.1], "rev-vdW-DF2": [-1.5, 2.6, 3.9], "optB88-vdW": [-3.7, 0.9, 3.7], "HSE06-D3(BJ)": [4.2, 4.2, 4.1], "ωB97M-V": [3.4, 4.1, 4.1], "spread": [7.9, 3.3, 0.4]}}}, "co_reactant_on_the_clean_surface": {"Ru(0001)": {"cell": "1.01 nm², 64 atoms before the gas, 3×3 k-points and 510 eV", "doubts": ["Some of these results are doubtful; see the notes after them."], "whole_molecule": {"held_by": "2 bonds between its H and the face's Ru", "shortest_distances_Å": {"its H to the face's Ru": 1.7}, "its_most_stretched_bond": "H–H, by 28%", "bader_charge_of_the_bound_molecule_e": -0.07, "binding_energy_eV": {"r²SCAN+rVV10": -0.68, "rev-vdW-DF2": -0.51, "optB88-vdW": -0.43, "spread": "0.25 eV (37%)"}, "vibrations": "calculated", "desorption": {"log10_prefactor_per_second_at_250_C": 14.7, "log10_rate_constant_per_second": {"r²SCAN+rVV10": [7.1, 8.5, 9.5], "rev-vdW-DF2": [9.1, 10.2, 10.9], "optB88-vdW": [10.1, 11.0, 11.6], "spread": [3.0, 2.5, 2.1]}}}, "fastest_reaction_by_r²SCAN+rVV10_at_250_C": {"equation": "H₂ → H* + H*", "doubts": ["Some of these results are doubtful; see the notes after them."], "sort": "scission of its H–H bond", "lengths_at_its_top_Å": {"H–H, parting": 1.17}, "bader_charge_of_the_gas's_atoms_at_its_end_e": -0.56, "barrier_eV": {"r²SCAN+rVV10": 0.02, "rev-vdW-DF2": 0.03, "optB88-vdW": 0.04, "spread": "0.02 eV"}, "top_eV": {"r²SCAN+rVV10": -0.66, "rev-vdW-DF2": -0.48, "optB88-vdW": -0.38, "spread": "0.28 eV (42%)"}, "reaction_energy_eV": {"r²SCAN+rVV10": -1.38, "rev-vdW-DF2": -1.17, "optB88-vdW": -1.04, "spread": "0.34 eV (25%)"}, "vibrations": "calculated", "notes_on_the_results": {"doubts": ["By r²SCAN+rVV10 at 250 °C its H could return within a second, so its rate holds only if that H is carried off."]}}, "log10_rate_of_the_fastest_reaction_per_site_per_second": {"r²SCAN+rVV10": [6.3, 6.2, 6.2], "rev-vdW-DF2": [6.3, 6.2, 6.2], "optB88-vdW": [6.3, 6.2, 6.2], "spread": [0.0, 0.0, 0.0]}, "notes_on_the_results": {"doubts": ["The bound molecule has a bond far longer than in the gas (H–H, by 28%), so it's only loosely called whole."]}}}, "comparison": {"about": "These are calculated steps on ideal slabs, and no forecast of whether or where a film grows, even where the methods agree. A rule that we built on such steps called 22 of 50 published cases of selective deposition rightly (44%), where always saying “no selectivity” gets 25. What follows comes from the same states as the rates above. The precursor's uptake is how often an empty site gains it for at least a second. Where the bound molecule stays that long, every collision is assumed to count, less any that a calculated saddle before that state turns back. Otherwise it's the collisions times the chance of its likeliest reaction that leaves its central atom there. It has a range where a product can fall back or carry that atom off, or where the whole molecule, if it ignored its neighbours, would fill most sites but leaves within a second, as the further step that uses that state up takes a second or no time. Where r²SCAN+rVV10 has a by-product leave within that second, its calculated exit is the further step, and gives no range.", "log10_of_the_precursor's_uptake_on_Ru(0001)_over_that_on_SiO₂": {"r²SCAN+rVV10": [0.0, 0.0, 0.0], "rev-vdW-DF2": [0.0, 0.1, 0.2], "optB88-vdW": [0.0, 0.0, 0.0], "spread": [0.0, 0.1, 0.2]}, "at_250_C": "By r²SCAN+rVV10, on Ru(0001) the precursor binds by 3.5 eV and stays, and is assumed to be taken up at every collision, which is an upper limit, as any barrier on its way in is left out. On Ru(0001) its bound state already has a bond far longer than in the gas, and so is partly reacted. On SiO₂ the precursor is taken up by reacting (O–H* + Ni(dmap)₂ → O–Ni(dmap)* + Hdmap), at about 10^4 s⁻¹. Its calculated uptake is within tenfold on the two by all 3 methods. It's over 1 s⁻¹ on both by all 3 methods."}}